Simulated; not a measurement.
{"formula": "CuIn3P2S2", "space_group": "P-4m2", "property": "elastic stiffness", "method": {"name": "r²SCAN, from the stresses under strains of about 1% with the atoms relaxed, at 0 K", "program": "dft", "known_error": "In our tests of r²SCAN on semiconductors and insulators without moments, the bulk modulus was typically 6% from the measured one (167 crystals), and the shear modulus 4%, mostly too high (57)."}, "notes": ["The constants are the independent ones, in Voigt's notation, with x along a and y in the plane of a and b.", "The first three moduli are a polycrystal's, as Hill's means of Reuss's and Voigt's bounds, and they give the sound speeds and the Debye temperature. The hydrostatic bulk modulus is a single crystal's, in the limit of zero pressure. The minimum conductivity is Cahill's estimate of what vibrations alone would carry in the same solid fully disordered, at high temperature, and isn't the crystal's.", "An elastically stable crystal can still have unstable vibrations.", "The remaining notes are on the crystal's structure and ground state.", "r²SCAN puts Cu's and Ag's filled d levels too high, so such a compound's gap is typically 0.6 to 1.1 eV too narrow, and can close."], "structure": {"cell": {"a": 4.082, "c": 11.261}, "sites": [["Cu", "1a", 0, 0, 0], ["In", "1d", 0, 0, 0.5], ["In", "2f", 0.5, 0.5, 0.2325], ["P", "2g", 0, 0.5, 0.3658], ["S", "2g", 0, 0.5, 0.8981]], "relaxed_in": "r²SCAN", "starting_structure": "a calculated one, made by putting other elements into a structure from the Materials Project or the Crystallography Open Database and relaxing it with the learned potential PET-OMat"}, "values": {"bulk_modulus_GPa": 70.1, "shear_modulus_GPa": 29.8, "young_modulus_GPa": 78.4, "poisson_ratio": 0.31, "elastically_stable": true, "elastic_constants_GPa": {"C11": 123, "C12": 33.6, "C13": 57.1, "C33": 90.9, "C44": 39.6, "C66": 18.6}, "density_g_per_cm3": 4.73, "hydrostatic_bulk_modulus_GPa": 70.1, "bulk_modulus_bounds_GPa": [70.1, 70.2], "shear_modulus_bounds_GPa": [27.5, 32.1], "universal_anisotropy_index": 0.83, "bulk_over_shear_modulus": 2.35, "young_moduli_along_x_y_z_GPa": [86.7, 86.7, 49.2], "linear_compressibilities_along_x_y_z_per_TPa": [4.4, 4.4, 5.47], "longitudinal_sound_speed_km_per_s": 4.82, "transverse_sound_speed_km_per_s": 2.51, "mean_sound_speed_km_per_s": 2.81, "debye_temperature_K": 292, "minimum_lattice_thermal_conductivity_W_per_m_K": 0.67}, "ground_state": {"method": "r²SCAN", "program": "dft", "energy_above_hull_meV_per_atom": 15, "magnetic_order": "none"}, "run_times": {"this_property": ["r²SCAN relaxation in a fixed cell for the elastic constants, 4 runs (8 atoms, 1,734 k-points): from 91 s (4 steps) to 3.6 min (7 steps) on 16 vCPUs (AMD EPYC), summing to 10 min."]}}